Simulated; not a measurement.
{"material": "amorphous Zn₃₈Sn₂₉Zr₂₈Ga₅ oxide", "family": "amorphous oxide semiconductors", "design": {"base": "Zn", "second": "Sn", "second_percent": 29, "third": "Ga", "third_percent": 5, "fourth": "Zr", "fourth_percent": 28}, "nominal_atomic_percent": {"Ga": 1.93, "O": 61.46, "Sn": 11.18, "Zn": 14.64, "Zr": 10.79}, "method": "One cell of this glass, which learned potentials quenched from the melt and DFT then relaxed. One cell's values scatter about the glass's. Springs kept the hot anions from pairing. So fast a quench leaves more disorder than a real glass has, and the composition may really crystallise or unmix. VASP then calculated the cells in r²SCAN+rVV10 at one k-point, without spin. A cell counts as relaxed if no force is over 0.15 eV/Å. A learned potential proposes how the ions follow a strain or a field, and directions in which it slides are pinned. That can leave one cell's modulus a fifth too high. The moduli are Voigt's averages, an upper bound. Neighbours are counted within 1.32 times the cation's usual distance to its three nearest anions, and their means are over the cations. The mean bond length averages each kind of bond's median. The formation energy is from the elements' crystals and molecules, whose runs had their own cutoff and k-meshes, with no correction. The electrons' responses are plain r²SCAN's. The spectrum is of independent electrons on a finer mesh, with the empty bands raised by HSE06's shift. Tauc's line is fitted where α is 30,000 to 200,000 per cm, and no gap is given where it ends well below the cells' lowest transitions. The index is at 633 nm, from ε∞ in a finite field, with that spectrum's dispersion.", "check_against_measurements": {"summary": "Against measurements on dense films and bulk glasses of oxides and oxynitrides, this method's mean error, and its root-mean-square error in a change, were: density 1% low and 5% (45 cases); Young's modulus 18% low and 21% (29 cases); index 1% high and 3% (34 cases); dielectric constant κ 3% low and 37% (76 cases); Tauc gap 13% low and 23% (31 cases, and 1 with no value). Over amorphous materials of all sorts, they were 1% high and 2% for 50 bond lengths, and 1% high and 13% for 53 coordination numbers. No formation energy or thermal conductivity was compared.", "properties": {"density": {"bar": "met", "least_change_taken_as_resolved": "12%"}, "Young's modulus": {"bar": "missed, with an error in a change of 21% (23% among films), against a bar of 11% and 64% for predicting no change", "least_change_taken_as_resolved": "26%"}, "refractive index": {"bar": "missed, with an error in a change of 4.1% among films, against a bar of 3.5% and 19% for predicting no change", "least_change_taken_as_resolved": "7%"}, "dielectric constant κ": {"bar": "missed, with an error in a change of 37% (45% among films), against a bar of 15% and 90% for predicting no change", "least_change_taken_as_resolved": "57%"}, "mean bond length": {"bar": "missed, with an error in a change of 2.7% among films, against a bar of 2% and 22% for predicting no change", "least_change_taken_as_resolved": "4%"}, "mean coordination number": {"bar": "missed, with an error in a change of 13% (15% among films), against a bar of 10% and 69% for predicting no change", "least_change_taken_as_resolved": "17%"}}}, "atoms_in_the_cell": {"Ga": 2, "O": 62, "Sn": 11, "Zn": 15, "Zr": 11}, "density_g_per_cm3": 6.107, "youngs_modulus_gpa": 135.592, "mean_coordination": 5.641, "mean_bond_length_angstrom": 2.085, "formation_energy_ev_per_atom": -2.34, "bulk_modulus_gpa": 114.795, "shear_modulus_gpa": 52.025, "failures": [], "structure_from_the_learned_potential": {"cubic_cell_side_angstrom": 10.649, "positions_angstrom": {"Ga": [[5.518, 6.329, 4.263], [0.405, 5.331, 7.321]], "O": [[7.967, 1.013, 7.147], [2.79, 1.964, 10.321], [8.932, 7.369, 2.99], [9.529, 5.7, 1.027], [3.559, 6.164, 1.121], [7.563, 4.33, 0.693], [8.623, 7.571, 10.381], [5.887, 8.116, 4.309], [2.343, 4.351, 9.361], [2.124, 5.288, 6.5], [7.17, 9.916, 9.844], [6.499, 5.652, 5.641], [8.778, 9.845, 1.261], [0.017, 10.377, 5.824], [8.372, 10.406, 4.093], [5.943, 5.105, 2.928], [7.972, 1.658, 9.551], [1.131, 7.083, 1.248], [1.513, 7.866, 4.347], [7.664, 4.084, 7.883], [3.298, 9.722, 0.098], [2.423, 0.449, 5.391], [9.357, 9.385, 8.248], [0.883, 3.743, 0.989], [3.461, 8.256, 2.688], [2.893, 4.245, 2.891], [5.503, 2.177, 7.482], [5.307, 1.52, 9.955], [7.067, 2.858, 5.05], [0.705, 5.395, 3.886], [0.348, 9.843, 2.67], [9.667, 5.265, 5.987], [5.231, 2.522, 1.875], [4.456, 3.095, 5.236], [8.705, 7.995, 5.644], [0.373, 3.506, 7.784], [4.7, 4.704, 7.657], [2.14, 7.442, 9.089], [10.325, 1.335, 0.652], [7.235, 6.501, 8.417], [9.748, 2.275, 5.951], [8.052, 1.974, 2.052], [6.923, 9.388, 7.2], [10.483, 2.365, 3.072], [5.184, 0.006, 4.993], [6.359, 7.551, 1.526], [5.087, 4.318, 10.253], [10.291, 6.232, 8.789], [0.602, 7.365, 6.748], [2.612, 0.889, 2.187], [0.204, 9.286, 10.438], [1.36, 2.935, 5.117], [1.717, 9.81, 7.98], [9.619, 3.683, 9.86], [4.84, 7.737, 9.652], [5.308, 10.107, 1.728], [8.656, 4.279, 3.253], [3.964, 8.052, 6.872], [2.79, 2.114, 7.461], [4.576, 10.511, 7.804], [10.593, 1.251, 8.626], [3.672, 6.124, 4.582]], "Sn": [[10.145, 3.773, 4.619], [2.461, 7.208, 6.011], [9.495, 0.583, 2.59], [4.122, 1.193, 6.17], [6.123, 3.874, 6.503], [2.844, 4.196, 4.936], [4.167, 0.967, 0.922], [6.445, 0.53, 8.433], [0.4, 8.328, 8.544], [9.335, 0.081, 9.971], [4.475, 8.038, 0.968]], "Zn": [[1.324, 9.866, 4.353], [6.622, 2.798, 0.053], [4.518, 4.447, 1.519], [8.024, 6.402, 6.572], [1.778, 2.629, 2.368], [4.587, 9.628, 3.52], [2.129, 5.989, 10.342], [5.345, 5.971, 8.987], [7.549, 8.342, 8.785], [6.971, 9.345, 1.051], [7.604, 6.03, 2.025], [10.214, 6.984, 4.721], [1.523, 10.214, 1.082], [7.727, 8.536, 3.894], [5.472, 8.993, 6.082]], "Zr": [[9.52, 3.568, 1.377], [8.734, 10.057, 6.131], [0.981, 1.394, 6.63], [3.41, 9.09, 8.711], [8.589, 5.561, 9.77], [9.899, 7.832, 1.245], [6.812, 3.156, 3.182], [4.004, 3.159, 8.957], [0.985, 2.859, 9.79], [9.032, 2.652, 7.915], [2.201, 6.446, 2.78]]}}, "structure_relaxed_by_dft": {"cubic_cell_side_angstrom": 10.633, "positions_angstrom": {"Ga": [[5.507, 6.317, 4.25], [0.411, 5.316, 7.321]], "O": [[7.949, 1.024, 7.147], [2.79, 1.964, 10.308], [8.931, 7.363, 3.002], [9.497, 5.698, 1.038], [3.555, 6.158, 1.118], [7.55, 4.32, 0.693], [8.605, 7.572, 10.361], [5.87, 8.11, 4.292], [2.331, 4.345, 9.341], [2.125, 5.274, 6.492], [7.17, 9.915, 9.83], [6.493, 5.654, 5.636], [8.767, 9.837, 1.255], [0.027, 10.356, 5.806], [8.358, 10.393, 4.088], [5.934, 5.083, 2.921], [7.964, 1.668, 9.548], [1.119, 7.062, 1.243], [1.51, 7.841, 4.327], [7.65, 4.087, 7.875], [3.282, 9.711, 0.096], [2.439, 0.423, 5.391], [9.341, 9.383, 8.235], [0.888, 3.748, 1.004], [3.44, 8.246, 2.68], [2.902, 4.239, 2.884], [5.496, 2.183, 7.469], [5.288, 1.506, 9.93], [7.072, 2.85, 5.054], [0.708, 5.37, 3.894], [0.342, 9.815, 2.657], [9.647, 5.25, 5.986], [5.233, 2.508, 1.86], [4.461, 3.087, 5.209], [8.681, 7.997, 5.654], [0.382, 3.487, 7.776], [4.675, 4.703, 7.623], [2.141, 7.437, 9.066], [10.325, 1.338, 0.648], [7.206, 6.491, 8.417], [9.735, 2.254, 5.943], [8.038, 1.971, 2.039], [6.906, 9.391, 7.194], [10.461, 2.36, 3.067], [5.197, 0.018, 4.965], [6.351, 7.527, 1.519], [5.088, 4.312, 10.224], [10.272, 6.226, 8.788], [0.602, 7.355, 6.732], [2.617, 0.875, 2.197], [0.206, 9.264, 10.424], [1.363, 2.916, 5.106], [1.701, 9.813, 7.968], [9.613, 3.688, 9.844], [4.835, 7.749, 9.628], [5.298, 10.078, 1.716], [8.64, 4.279, 3.256], [3.95, 8.051, 6.853], [2.792, 2.112, 7.438], [4.567, 10.503, 7.774], [10.572, 1.247, 8.622], [3.661, 6.116, 4.575]], "Sn": [[10.127, 3.758, 4.619], [2.457, 7.19, 5.995], [9.48, 0.582, 2.586], [4.131, 1.195, 6.145], [6.12, 3.876, 6.492], [2.843, 4.185, 4.928], [4.159, 0.959, 0.918], [6.432, 0.536, 8.42], [0.392, 8.315, 8.529], [9.324, 0.08, 9.956], [4.467, 8.024, 0.965]], "Zn": [[1.337, 9.846, 4.332], [6.616, 2.774, 0.065], [4.513, 4.438, 1.508], [8.014, 6.397, 6.578], [1.784, 2.616, 2.38], [4.563, 9.617, 3.513], [2.108, 5.983, 10.324], [5.319, 5.973, 8.961], [7.515, 8.334, 8.771], [6.966, 9.323, 1.043], [7.597, 6.005, 2.049], [10.189, 6.972, 4.722], [1.531, 10.174, 1.089], [7.711, 8.525, 3.887], [5.469, 8.975, 6.062]], "Zr": [[9.506, 3.566, 1.374], [8.722, 10.056, 6.122], [0.991, 1.369, 6.631], [3.403, 9.097, 8.692], [8.56, 5.56, 9.77], [9.881, 7.829, 1.247], [6.799, 3.139, 3.186], [3.998, 3.159, 8.938], [0.979, 2.852, 9.787], [9.022, 2.658, 7.909], [2.195, 6.419, 2.774]]}}, "run_times": ["melt and quench on the learned potential PET-MAD-S 1.6 (with VASP's single points, to correct its pressure), 6 runs (99 to 101 atoms): 2,956 to 6,099 s each on 16 vCPUs (AMD EPYC, Intel Xeon).", "r²SCAN+rVV10 relaxation in VASP, 6 runs (99 to 101 atoms): 945 to 6,906 s each on 16 vCPUs (AMD EPYC, Intel Xeon).", "r²SCAN response to a field in VASP, 4 runs (99 to 101 atoms): 1,332 to 4,484 s each on 16 vCPUs (AMD EPYC, Intel Xeon).", "r²SCAN+rVV10 force constants in VASP, 4 runs (99 to 101 atoms): 1,968 to 3,233 s each on 16 vCPUs (AMD EPYC, Intel Xeon).", "r²SCAN+rVV10 elastic constants in VASP, 6 runs (99 to 101 atoms): 2,638 to 5,246 s each on 16 vCPUs (AMD EPYC, Intel Xeon).", "HSE06 levels in VASP, 4 runs (99 to 101 atoms): 338 to 441 s each on 16 vCPUs (AMD EPYC).", "r²SCAN optical spectrum in VASP, 4 runs (99 to 101 atoms): 1,235 to 2,851 s each on 16 vCPUs (AMD EPYC, Intel Xeon)."]}